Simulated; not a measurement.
{"formula": "Y3NTe3", "space_group": "P2_1/c", "property": "dielectric response", "method": {"name": "r²SCAN perturbation theory for the field, and r²SCAN+rVV10 finite displacements for the vibrations, at 0 K", "program": "dft", "known_error": "In our tests against measurements, in r²SCAN, electronic permittivities of main-group and closed-shell compounds were typically 4% too high (65 crystals), and static ones under 20 were 4% off (85, mostly measured at room temperature)."}, "notes": ["In our tests on crystals that have gaps under 1.5 eV and no Pb or Bi, the electronic permittivity was up to 40% off.", "The indices and the reflectance, at normal incidence, hold well below the gap and above the vibrations, and the polarisability is by Clausius and Mossotti's relation. A single permittivity is a mean over directions, and the single index and the reflectance follow from the mean electronic permittivity. The principal indices are listed lowest first, and the birefringence is their spread.", "Tensors have x along a and y in the plane of a and b, and a Born tensor is that of the atom at its site's listed position, with a row for each direction of the field. An element's sites are numbered in the structure's order.", "The listed frequencies are harmonic, at Γ and transverse, with each degenerate set given once. Stability away from Γ wasn't calculated.", "The values leave out spin–orbit coupling.", "The remaining notes are on the crystal's structure and ground state.", "The gap in r²SCAN+rVV10 is typically 20 to 30% too narrow, by our tests.", "With spin–orbit coupling a gap in r²SCAN+rVV10 is usually too narrow, so it needn't be nearer the real one than the gap without."], "caution": "Some of these results are doubtful; see the notes after them.", "values": {"static_permittivity": 18.2, "electronic_permittivity": 8.32, "ionic_permittivity": 9.93, "refractive_index": 2.88, "principal_refractive_indices": [2.792, 2.906, 2.953], "birefringence": 0.162, "reflectance_below_the_gap": 0.235, "electronic_polarisability_Å3_per_formula_unit": 33.3, "static_permittivity_tensor": [[18.3, 0, 1.5], [0, 17.8, 0], [1.5, 0, 18.7]], "electronic_permittivity_tensor": [[8.64, 0, 0.12], [0, 7.79, 0], [0.12, 0, 8.52]], "born_charges_e": [{"site": "Y1", "mean": 4.12, "tensor": [[4.4, -0.13, -0.21], [0.2, 3.89, -0.52], [-0.16, -0.07, 4.07]]}, {"site": "Y2", "mean": 3.88, "tensor": [[3.78, 0.49, -0.34], [0.18, 4.08, 0.28], [-0.26, 0.15, 3.78]]}, {"site": "Y3", "mean": 3.84, "tensor": [[3.92, 0.27, 0.27], [0.62, 3.33, -0.24], [0.22, 0.09, 4.26]]}, {"site": "N", "mean": -4.2, "tensor": [[-3.68, -0.16, -0.2], [0.13, -4.7, 0.29], [-0.22, 0.59, -4.21]]}, {"site": "Te1", "mean": -2.42, "tensor": [[-2.75, 0.43, -0.21], [0.28, -2.28, -0.24], [-0.28, -0.33, -2.22]]}, {"site": "Te2", "mean": -2.56, "tensor": [[-2.72, 0.06, 0.48], [0.07, -2.27, -0.58], [0.3, -0.37, -2.7]]}, {"site": "Te3", "mean": -2.66, "tensor": [[-2.95, -0.49, 0.21], [-0.69, -2.05, 0.36], [0.4, 0.39, -2.98]]}], "infrared_active_frequencies_cm-1": [45, 56, 61, 62, 66, 75, 75, 79, 86, 90, 95, 98, 102, 111, 112, 115, 126, 127, 129, 131, 133, 139, 143, 149, 154, 166, 168, 174, 177, 180, 201, 222, 234, 436, 439, 465, 469, 529, 564], "permittivity_that_each_adds": [0.43, 0.35, 0.15, 0.0, 0.0, 0.02, 0.77, 0.02, 0.08, 0.21, 2.06, 0.26, 0.04, 0.11, 0.01, 0.06, 0.0, 0.19, 0.46, 0.05, 0.0, 0.99, 0.26, 0.12, 0.0, 0.29, 0.74, 0.05, 0.49, 0.01, 0.0, 0.03, 0.0, 0.52, 0.0, 0.51, 0.12, 0.45, 0.05], "other_optical_frequencies_cm-1": [38, 39, 49, 64, 66, 68, 75, 76, 79, 81, 81, 91, 98, 102, 103, 113, 118, 121, 125, 127, 135, 135, 140, 140, 150, 151, 167, 169, 170, 171, 174, 183, 186, 196, 245, 247, 380, 382, 521, 527, 533, 541], "highest_polar_longitudinal_frequency_cm-1": 578}, "structure": {"cell": {"a": 8.086, "b": 11.914, "c": 8.629, "beta": 108.86}, "sites": [["Y", "4e", 0.1028, 0.0236, 0.3622], ["Y", "4e", 0.2668, 0.7095, 0.1547], ["Y", "4e", 0.3391, 0.0882, 0.7952], ["N", "4e", 0.1734, 0.5349, 0.1238], ["Te", "4e", 0.0083, 0.234, 0.6871], ["Te", "4e", 0.2757, 0.5202, 0.5862], ["Te", "4e", 0.4536, 0.1916, 0.517]], "relaxed_in": "r²SCAN+rVV10", "starting_structure": "a calculated one from the Materials Project"}, "ground_state": {"method": "r²SCAN+rVV10", "program": "dft", "energy_above_hull_meV_per_atom": 0, "magnetic_order": "none"}, "notes_on_the_results": {"notes": ["The least direct gap is only 1.45 eV in r²SCAN+rVV10, whose gaps are usually too narrow, so the electronic permittivity and the figures that grow with it may be too large. In our tests r²SCAN's ε∞ was 7% above measurement in GaAs, but 29% in Cu₂O, whose band edge has d states.", "Of the 9.93 that the ions add to the mean permittivity, 2.06 comes from the vibration at 95 cm⁻¹ (kinetic energy 56% Y and 42% Te) and 0.99 from that at 139 cm⁻¹ (54% Y and 45% Te). The lowest vibration that adds 0.1 or more is at 45 cm⁻¹ (65% Te and 34% Y), and adds 0.43. The polar vibrations' mean frequency, weighted by what each adds and taken over inverse squares, is 100 cm⁻¹.", "The lowest optical vibration's kinetic energy is 62% Te and 38% Y, and the highest one's 95% N.", "The structure's symmetry forbids piezoelectricity.", "The remaining notes are on the crystal's structure and ground state.", "The ground state's band edges weren't searched for again with spin–orbit coupling, so its gap with that may be too wide."]}, "run_times": {"this_property": ["r²SCAN+rVV10 finite-difference Γ-point phonons with their ground state (28 atoms, 32 k-points): 14 min on 16 vCPUs (AMD EPYC).", "r²SCAN DFPT permittivity and Born charges with their ground state (28 atoms, 32 k-points, further k-points of its own for the field's response): 3.3 min on 16 vCPUs (AMD EPYC).", "Together these used 4.5 vCPU-hours."]}}